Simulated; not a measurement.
{"formula": "CuSCN", "space_group": "P6_3mc", "property": "point defect", "of": {"defect": "P on S's site"}, "method": {"name": "HSE06 supercell at one k-point, with the atoms held where r²SCAN left them after a search in PBEsol, and corrected for its size", "program": "VASP 6.6.1, with our DFT code for the band gap and the permittivities, and pydefect 0.10.1 for the correction", "known_error": "Only two deep acceptors' levels were checked, which were 0.06 and 0.13 eV deeper than measured."}, "notes": ["Charges from +3 to −1 were calculated, in a supercell of 56 atoms whose images lie 10.0 Å apart. There, at one mean-value k-point, away from Γ, VASP relaxed 14 defect structures with PBEsol, and then, with r²SCAN, the best at each charge that the defect held. A relaxation stops, often at its first step in the second functional, once it is predicted to gain under 4 meV more in the first or 8 meV in the second, and that gain is counted. One that runs out of steps may have up to 50 meV left. The size correction (after Kumagai and Oba) uses a static permittivity of 4.8 to 6.4 by axis.", "Only the nearest neighbours are listed, so longer bonds may be left out.", "The remaining notes are on the crystal's structure and ground state.", "r²SCAN puts Cu's and Ag's filled d levels too high, so such a compound's gap is typically 0.6 to 1.1 eV too narrow, and can close."], "caution": "Some of these results are doubtful; see the notes after them.", "structure": {"cell": {"a": 3.789, "c": 10.915}, "sites": [["Cu", "2b", "1/3", "2/3", 0], ["C", "2b", "1/3", "2/3", 0.2793], ["N", "2b", "1/3", "2/3", 0.1726], ["S", "2b", "1/3", "2/3", 0.4315]], "relaxed_in": "r²SCAN", "starting_structure": "a calculated one from the Materials Project"}, "values": {"host_band_gap_eV": 3.2, "stable_charges": [0, -1], "transition_levels": [{"charges": "0/-1", "above_valence_band_eV": 1.09, "below_conduction_band_eV": 2.1}]}, "ground_state": {"method": "r²SCAN", "program": "our DFT code", "energy_above_hull_meV_per_atom": 286, "magnetic_order": "none"}, "notes_on_the_results": {"notes": ["VASP then ran HSE06 on two of the defect's structures and on the perfect cell, with the atoms held. Those are the states that were stable in r²SCAN or might become so, and the hybrid hasn't tested any other charge. The valence-band top is the perfect cell's highest level, moved by r²SCAN's step from its k-point to the true top, and the gap of 3.2 eV is HSE06's by our DFT code.", "As the Fermi level rises through the gap, the defect's charge goes from 0 to −1. (0/−1) lies 1.09 eV above the valence-band top and 2.10 eV below the conduction-band bottom. No positive state was found to be stable in the gap.", "Counting from the valence-band top, the study from r²SCAN's energies, in the same gap, has (0/−1) at 1.19 eV.", "At a charge of −1, it has 1 C at 1.72 Å and 3 Cu at 2.18 to 2.23 Å, where S had 1 C at 1.66 Å and 3 Cu at 2.31 Å. At a charge of 0, with one unpaired electron and 59% of the atoms' spin on one P, two Cu and one N, it has 1 C at 1.72 Å and 3 Cu at 2.20 to 2.24 Å, where S had 1 C at 1.66 Å and 3 Cu at 2.31 Å.", "HSE06 often makes so wide a gap too narrow, by a few tenths of an eV or, in the widest, by over 2 eV, so levels may lie further from one edge or both than is given, and one just inside the true gap may be missed."]}, "run_times": {"this_property": ["Our DFT code, r²SCAN single point (8 atoms, 108 k-points): 6 s on 4 vCPUs (Intel Xeon 6975P-C).", "Our DFT code, HSE06 single point with band energies (8 atoms, 108 k-points, bands at 2 k-points): 28 s on 16 vCPUs (AMD EPYC).", "Our DFT code, r²SCAN single point with band energies (8 atoms, 192 k-points, bands at 4 k-points): 6 s on 4 vCPUs (Intel Xeon 6975P-C).", "Our DFT code, r²SCAN DFPT Γ-point phonons, permittivity and Born charges with their ground state (8 atoms, 147 k-points, further k-points of its own for the field's response): 1.9 min on 4 vCPUs (Intel Xeon Platinum 8259CL).", "pydefect, finite-size charge corrections, 21 runs: 3 to 6 s each on 4 vCPUs (AMD EPYC), summing to 79 s.", "Its runs, timed or not, include those on the perfect crystal, and the semilocal search for the defect's structures."]}}